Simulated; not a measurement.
{"formula": "Ti3Sb", "space_group": "Pm-3n", "property": "surface energy and work function", "of": {"face": "(1 0 0)", "terminations": ["Ti, with Ti2Sb at 1.31 Å beneath it as cut", "Ti2Sb, with Ti at 1.31 Å beneath it as cut"]}, "method": {"name": "r²SCAN on a slab", "program": "dft", "known_error": "In our r²SCAN tests on four faces of Fe and Ni, work functions were 0.25 to 1.0 eV too low, and Fe's mean surface energy matched measurement; other magnets' are untested."}, "notes": ["The slab was started in the crystal's magnetic order, and no other was tried at the face.", "The surface stress is rough: in our test on one face of a metal, it went from 0.8 to 1.9 N/m with the mesh and the thickness.", "The moments are sizes, for each element's outermost atoms, however deep those lie. Each is within a sphere whose radius is about 0.4 of its atom's shortest bond, so a change in that bond at the face changes the value by that alone.", "The cut breaks 32.9 Ti–Ti (2.61 to 3.20 Å) and 22.0 Ti–Sb (2.92 Å) bonds per nm², for the two new faces together.", "The slab's two sides differ, so its energy and stress are their means, and any pair of numbers is in the order of the terminations.", "The slab is bare and stoichiometric. A learned potential (PET-OMat) chose its cut and starting positions, from which r²SCAN relaxed it, with its middle held. A reconstruction may have been missed, and no other thickness was tried.", "The values leave out spin–orbit coupling.", "The remaining notes are on the crystal's structure and ground state.", "r²SCAN can give a metal moments that are too large, or that the real one lacks, and can choose the wrong order."], "caution": "Some of these results are doubtful; see the notes after them.", "structure": {"cell": {"a": 5.227}, "sites": [["Ti", "6c", 0.25, 0, 0.5], ["Sb", "2a", 0, 0, 0]], "relaxed_in": "r²SCAN", "starting_structure": "a measured one from the Crystallography Open Database", "slab": {"atoms": 16, "thickness_A": 10.5, "surface_cell": {"a": 5.23, "b": 5.23, "gamma": 90.0}}}, "values": {"mean_surface_energy_J_per_m2": 1.67, "work_function_eV": [3.11, 3.8], "mean_tensile_surface_stress_averaged_over_directions_N_per_m": 1.3, "outer_atoms_move_out_from_slab_middle_A": [{"Ti": -0.15}, {"Ti": -0.18, "Sb": 0.09}], "moment_within_spheres_of_topmost_atoms_μB": [{"Ti": 1.16}, {"Ti": 0.58}], "their_moment_within_spheres_in_the_crystal_μB": [{"Ti": 0.59}, {"Ti": 0.59}]}, "ground_state": {"method": "r²SCAN", "program": "dft", "energy_above_hull_meV_per_atom": 0, "magnetic_order": "ferromagnetic"}, "notes_on_the_results": {"notes": ["Those differ slightly, which adds to the error of any difference between the runs, and can by itself fail a check.", "Another cut of this face gives 1.64 J/m².", "The remaining notes are on the crystal's structure and ground state.", "Learned potentials relaxed some other structures of this formula and put them higher, and DFT didn't calculate them, so one may still be lower."]}, "run_times": {"this_property": ["The learned potential PET-OMat, first guess at the structure, which DFT may not use (8 atoms): 9 s on 4 vCPUs (AMD EPYC).", "The learned potential PET-OMat, screening and relaxations of candidate slabs, 3 runs (at most 96 atoms): from 46 s (1 face) to 2.0 min (8 faces) on 16 vCPUs (AMD EPYC), summing to 3.6 min.", "r²SCAN relaxation in a fixed cell (40 atoms, 20 k-points, spin-polarised, cell with vacuum, 4 steps): 15 min on 16 vCPUs (AMD EPYC).", "r²SCAN single point, 6 runs (spin-polarised): from 31 s (16 atoms, 832 k-points) to 2.7 min (40 atoms, 48 k-points, cell with vacuum) on 16 vCPUs (AMD EPYC), summing to 10 min.", "r²SCAN single point, 3 runs (8 atoms, spin-polarised): from 65 s (1,573 k-points) to 4.0 min (1,488 k-points) on 4 vCPUs (AMD EPYC), summing to 7.8 min.", "r²SCAN relaxation in a fixed cell, 4 runs (spin-polarised, cell with vacuum): from 66 s (16 atoms, 49 k-points, 5 steps) to 1.7 min (24 atoms, 35 k-points, 6 steps) on 16 vCPUs (AMD EPYC), summing to 5.7 min.", "Together these used 9.8 vCPU-hours.", "These runs were for 5 cuts of its faces together."]}}